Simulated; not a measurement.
{"formula": "Cs2LiNiBr6", "space_group": "P-3m1", "property": "electric field gradients and quadrupole couplings", "method": {"name": "r²SCAN+U+rVV10 (U = 2.4 eV on Ni)", "program": "our DFT code", "known_error": "In our tests on 74 crystals, none a known magnet or with a U, 83 quadrupole couplings lay typically 10% from the measured ones, but small ones can be far off, and in four salts with nearly degenerate d orbitals Fe's Mössbauer splittings were mostly 1.6 to 3 times too large."}, "notes": ["The gradients are for atoms at rest. Vzz is the tensor's principal value of largest size. A coupling is the size of eQVzz/h, for the isotope's tabulated quadrupole moment Q (Stone, IAEA, INDC(NDS)-0833, 2021).", "The gradient at Ni is less sure than the known error says. In our repeats of gradients over 0.3 × 10²¹ V/m² that passed our other checks, our DFT code's and VASP's sizes differed by over a quarter at 17 of 48 sites of Ni and 12 of 44 of Ir, against 4% of all others.", "The gradients are those of the magnetic state, whose order, uneven filling of the orbitals or slight distortion can give a site a gradient or an asymmetry that the structure's symmetry forbids. Where it makes a site's atoms differ, the largest is given. An NQR line leaves out the hyperfine field of that order, which would split it.", "The remaining notes are on the crystal's structure and ground state.", "r²SCAN+U+rVV10 can choose the wrong magnetic order, or give one to a crystal that really has none."], "caution": "Some of these results are doubtful; see the notes after them.", "values": {"sites": {"Cs": {"Vzz_1e21_V_per_m2": 4.32, "asymmetry": 0.0, "isotope": "133Cs", "quadrupole_coupling_size_MHz": 0.358, "highest_NQR_line_MHz": 0.077}, "Li": {"Vzz_1e21_V_per_m2": 0.02}, "Ni": {"Vzz_1e21_V_per_m2": -0.02}, "Br": {"Vzz_1e21_V_per_m2": 32.1, "asymmetry": 0.11, "Vzz_axis": "towards a neighbouring Ni", "isotope": "79Br", "quadrupole_coupling_size_MHz": 240, "highest_NQR_line_MHz": 120}}}, "structure": {"cell": {"a": 7.34, "c": 6.355}, "sites": [["Cs", "2d", "1/3", "2/3", 0.2468], ["Li", "1a", 0, 0, 0], ["Ni", "1b", 0, 0, 0.5], ["Br", "6i", 0.1613, 0.8387, 0.7308]], "relaxed_in": "r²SCAN+U+rVV10 (U = 2.4 eV on Ni)", "starting_structure": "a calculated one from the Alexandria database"}, "ground_state": {"method": "r²SCAN+U+rVV10", "program": "our DFT code", "energy_above_hull_meV_per_atom": 50, "magnetic_order": "ferromagnetic", "kind_of_order_is_decided_in_this_method": false}, "notes_on_the_results": {"notes": ["Among the atoms of Br, Vzz lies along 3 different directions.", "By Löwdin's projections, Br's p orbital along the axis of Vzz holds 1.65 electrons, and the two across it 1.88 each on average. These counts move charge from anions to cations, so they compare only between sites with like neighbours, and to about 0.03 electron. In our tests such counts followed large changes of a gradient, but not always those of about 10%.", "At Cs, Li and Ni, a coarser mesh of k-points may change the gradient by up to a quarter, or by 0.04 × 10²¹ V/m² where it is small.", "At Li the asymmetry comes out as 0.00, and 7Li's coupling and highest NQR line as 0.02 and 0.01 MHz. Only Vzz is given as a value, and it shows only that the gradient is near zero, since in a metal so small a one may be mostly the k-mesh's noise.", "At Ni the asymmetry comes out as 0.00, and 61Ni's coupling and highest NQR line as 0.077 and 0.038 MHz. Only Vzz is given as a value, and it shows only that the gradient is near zero, since in a metal so small a one may be mostly the k-mesh's noise.", "The remaining notes are on the crystal's structure and ground state.", "The magnetic order is undecided, since the lowest states are too close to rank with confidence.", "The electrons with a U may settle in several states, and this is the lowest that a search found in this cell.", "The crystal comes out as a metal with its U, which suits insulators: a U favours moments, and an order of charges or orbitals that would open a gap can be missed."]}, "run_times": {"this_property": ["Our DFT code, r²SCAN+U+rVV10 single point with electric field gradients, 2 runs (10 atoms, spin-polarised): 36 s (1,440 k-points) and 44 s (750 k-points) on 16 vCPUs.", "Our DFT code, r²SCAN+U+rVV10 single point (10 atoms, 384 k-points, spin-polarised): 27 s on 16 vCPUs (Intel Xeon).", "Together these used 29 vCPU-minutes."]}}